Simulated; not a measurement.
{"formula": "K2LiP", "space_group": "Cmcm", "property": "refractive index and optical absorption", "method": {"name": "r²SCAN+rVV10 by independent particles, moved to HSE06's gap, without excitons, local fields, phonons or spin–orbit coupling", "program": "dft", "known_error": "In our tests on 54 crystals with direct gaps over 1.2 eV, it missed the refractive index measured below the gap by 3% on average, while Abbe numbers were about a quarter too high, and absorption near the edge was often only half the measured."}, "notes": ["The onsets share the error of HSE06's gap. In our tests on 150 semiconductors to which it gave 1 to 4 eV, HSE06 missed the measured gap by 0.3 eV on average, and was up to about 1 eV too narrow in ionic ones.", "The remaining notes are on the crystal's structure and ground state.", "The gap in r²SCAN+rVV10 is typically 20 to 30% too narrow, by our tests."], "caution": "Some of these results are doubtful; see the notes after them.", "values": {"refractive_index_at_long_wavelengths": 2.33, "electronic_permittivity": 5.44, "refractive_index_at_589_nm": 2.85, "refractive_index_at_589_nm_by_polarisation": {"along a": 2.84, "along b": 2.85, "along c": 2.85}, "birefringence_at_long_wavelengths": 0.036, "birefringence_at_589_nm": 0.01, "abbe_number": null, "onset_of_direct_absorption_at_1_per_μm_eV": 1.94, "onset_above_band_gap_eV": 0.33, "onset_of_direct_absorption_at_10_per_μm_eV": 2.63, "direct_absorption_at_589_nm_per_μm": 3.9, "efficiency_of_an_ideal_solar_cell_0.5_μm_thick_by_direct_absorption_percent": 19.4}, "structure": {"cell": {"a": 9.815, "b": 7.86, "c": 5.806}, "sites": [["K", "8g", 0.1666, 0.3686, 0.25], ["Li", "4a", 0, 0, 0], ["P", "4c", 0, 0.7586, 0.25]], "relaxed_in": "r²SCAN+rVV10", "starting_structure": "a calculated one, made by putting other elements into a structure from the Materials Project or the Crystallography Open Database and relaxing it with the learned potential PET-OMat"}, "ground_state": {"method": "r²SCAN+rVV10", "program": "dft", "energy_above_hull_meV_per_atom": 0, "magnetic_order": "none"}, "notes_on_the_results": {"notes": ["Every transition is moved up by 0.26 eV, which makes the least direct gap 1.87 eV, as in HSE06. The band gap in HSE06 is 1.61 eV, and without phonons nothing is absorbed between the two.", "The transition across r²SCAN+rVV10's least direct gap, at Γ, is allowed: its Kane energy 2|p|²/m is 1.78 eV, as a mean over polarisations (0.00 along a, 0.00 along b and 5.3 along c). That is summed over the 2 transitions within about 0.03 eV of the lowest. Another strong transition lies only 0.08 eV higher, and isn't counted.", "The polarisations' onsets lie close together: their spread, from where one reaches 1 per μm to where all do, is 0.07 eV.", "Up to 9 eV, the mean ε₂, smoothed by 0.1 eV, has peaks of 12 at 3.2 eV, 9.2 at 3.8 eV, 4.0 at 4.9 eV and 3.2 at 5.9 eV.", "Light of 589 nm lies above the direct gap, so the index there is the real part of a complex one, which we haven't tested and which can change fast with the wavelength. The mean index rises by 0.3465 from 656 to 486 nm, for an Abbe number of 5.3, which doesn't count, since the crystal absorbs at or near those wavelengths.", "Sunlight (AM1.5G) offers 25.1 mA/cm² above the band gap of 1.61 eV, of which a film 500 nm thick on a mirror, with no reflection at its front, absorbs 16.2 by direct transitions. With only the radiative loss of a perfect absorber with that gap, a film's efficiency would be 19.4%."]}, "run_times": {"this_property": ["HSE06 single point with band energies (8 atoms, 105 k-points, bands at 5 k-points): 9 s on 16 vCPUs (AMD EPYC).", "r²SCAN+rVV10 single point with independent-particle optics (8 atoms, 105 k-points, 67 bands, k·p interpolation between the k-points): 55 s on 4 vCPUs (Intel Xeon).", "r²SCAN+rVV10 single point with independent-particle optics (8 atoms, 105 k-points, 1 k-point for the optics, 16 empty bands): 27 s on 4 vCPUs (Intel Xeon).", "Together these used 7.9 vCPU-minutes."]}}